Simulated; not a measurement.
{"formula": "TiNF", "space_group": "Pmmn", "property": "Bader charges", "method": {"name": "r²SCAN+rVV10, with Bader's analysis of the density", "program": "our DFT code", "known_error": "In our tests on over 100 crystals, our DFT code's and VASP's mean charges of an element differed by 0.01 e in the median, and by about 0.3 e at most, in perchlorates, where our DFT code's match a calculation with all the electrons."}, "notes": ["A Bader charge is not an oxidation state: in a salt it's usually smaller, and in an alloy it also counts how the atoms share the space.", "Our own script averages the atoms' charges, and gives any maximum of the density on a bond between two like atoms of a non-metal or metalloid to those atoms."], "caution": "The crystal's structure or ground state is in some doubt; see the notes after the results.", "structure": {"origin_choice": 2, "cell": {"a": 3.049, "b": 3.927, "c": 5.692}, "sites": [["Ti", "2a", 0.25, 0.25, 0.1435], ["N", "2b", 0.25, 0.75, 0.082], ["F", "2b", 0.25, 0.75, 0.6233]], "relaxed_in": "r²SCAN+rVV10", "starting_structure": "a calculated one from the Materials Project"}, "values": {"mean_charges_e": {"Ti": 2.2, "N": -1.47, "F": -0.74}, "mean_basin_volumes_Å3": {"Ti": 7.3, "N": 12.9, "F": 13.8}}, "ground_state": {"method": "r²SCAN+rVV10", "program": "our DFT code", "energy_above_hull_meV_per_atom": 60, "magnetic_order": "none"}, "notes_on_the_results": {"notes": ["The remaining notes are on the crystal's structure and ground state.", "The crystal's relaxation moved far from the starting structure.", "Another structure of this formula, one built by analogy with a form of ZrNF, in space group P4/nmm, lies 22 meV per atom below the crystal.", "At its size, the gap in r²SCAN+rVV10 is typically 20 to 40% too narrow, by our tests, and can be under half the real one."]}, "run_times": {"this_property": ["Our DFT code, r²SCAN+rVV10 single point with Bader charges (6 atoms, 540 k-points): 12 s on 4 vCPUs (AMD EPYC)."]}}